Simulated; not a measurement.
{"formula": "Bi2MgO4", "space_group": "P4_2/mbc", "property": "relaxed structure and formation energy", "method": {"name": "r²SCAN", "program": "dft", "known_error": "On oxides and halides in our tests, it missed measured formation enthalpies by 0.07 eV per atom and volumes by 1% on average. Its competing phases and elements may have used any of our builds. Put on one zero, their energies agreed within 0.13 meV per atom in nine of ten, but about one magnetic run in fifty ended in another state."}, "notes": ["A learned potential took the relaxation's first steps, and DFT finished it. No distortion of lower symmetry was looked for, except any that an order of spins or orbitals brings, so the crystal may be unstable against one.", "The values with spin–orbit coupling rest on a further run, with no atom moved. All the others leave it out. In our tests on four compounds of Pb, formation energies lay 0.12 eV per atom below measured enthalpies on average without the coupling, and 0.03 below with it.", "The hull is built from a list of measured and predicted phases of these elements, in the same method. Most of those were relaxed by a learned potential and then loosely by DFT, which in a few left the potential's cell as it was.", "Without spin–orbit coupling, which lowers free atoms of Tl, Pb, Bi and Po, the cohesive energy is too high.", "A label such as O1 counts that element's sites, in the structure's order.", "The formation energy is relative to rhombohedral Bi, hcp Mg and O₂ molecules.", "With spin–orbit coupling a gap in r²SCAN is usually too narrow, so it needn't be nearer the real one than the gap without."], "structure": {"cell": {"a": 8.553, "c": 6.183}, "sites": [["Bi", "8h", 0.1612, 0.1697, 0], ["Mg", "4d", 0, 0.5, 0.25], ["O", "8g", 0.173, 0.673, 0.25], ["O", "8h", 0.1392, 0.4085, 0]], "relaxed_in": "r²SCAN", "before_relaxation": {"source": "a guess, made by putting other elements into another crystal's structure, and relaxing or resizing it with learned potentials", "space_group": "P4_2/mbc", "cell": {"a": 8.504, "c": 6.238}, "sites": [["Bi", "8h", 0.1617, 0.1671, 0], ["Mg", "4d", 0, 0.5, 0.25], ["O", "8g", 0.1728, 0.6728, 0.25], ["O", "8h", 0.1379, 0.4072, 0]]}}, "values": {"formation_energy_eV_per_atom": -1.756, "energy_above_hull_meV_per_atom": 10, "cohesive_energy_eV_per_atom": 4.28, "band_gap_eV": 2.79, "gap_is_direct": true, "least_direct_gap_eV": 2.79, "density_g_per_cm3": 7.43, "volume_Å3_per_atom": 16.15, "magnetic_order": "none", "formation_energy_with_spin_orbit_eV_per_atom": -1.651, "band_gap_with_spin_orbit_eV": 2.66, "least_direct_gap_with_spin_orbit_eV": 2.66, "dimensions_of_bonding": 3, "is_polar": false, "nearest_neighbours_Å": {"Bi–O": 2.05, "Mg–O": 2.09}, "neighbours": {"Bi": "4 O (1 at 2.05, 2 at 2.10 and 1 at 2.81 Å) [BiO₃ trigonal pyramid]", "Mg": "6 O (2 at 2.09 and 4 at 2.10 Å) [MgO₆ octahedron, angles 82 to 98°]", "O1": "1 Mg at 2.09 Å and 2 Bi at 2.10 Å", "O2": "2 Bi at 2.05 and 2.81 Å and 2 Mg at 2.10 Å"}, "shortest_distances_of_other_pairs_Å": {"Mg–Mg": 3.09, "Bi–Mg": 3.5, "Bi–Bi": 3.71}, "lowest_mixture_of_other_formulas": [{"formula": "Bi2O3", "space_group": "P2_1/c", "share_of_atoms": 0.714, "formation_energy_eV_per_atom": -1.284, "structure_is_from": "the Materials Project"}, {"formula": "MgO", "space_group": "Fm-3m", "share_of_atoms": 0.286, "formation_energy_eV_per_atom": -2.973, "structure_is_from": "the Materials Project"}], "energy_above_that_mixture_meV_per_atom": 10}, "notes_on_the_results": {"notes": ["Through its 4 O, Bi shares edges with 2 Mg, and corners with 4 Bi (Bi–O–Bi 124 to 137°) and 2 Mg. Through its 6 O, Mg shares edges with 4 Bi and 2 Mg, and corners with 4 Bi.", "Learned potentials relaxed some other structures of this formula and put them higher, and DFT didn't calculate them, so one may still be lower. The nearest are in space groups C2/m and Imma, and are estimated to lie about 25 and 145 meV per atom higher.", "The relaxed crystal is itself among the listed phases, one built by analogy with a form of MgSb₂O₄.", "No moments survive from a start with parallel spins.", "The band gap is direct, at Γ.", "Without spin–orbit coupling, a wide gap in r²SCAN of an oxide of Bi is typically within about 10% of the measured edge of absorption."]}, "run_times": {"relaxation_and_ground_state": ["The learned potential PET-MAD, first guess at the structure, which DFT may not use (28 atoms): 16 s on 4 vCPUs (AMD EPYC).", "r²SCAN single point, 3 runs (28 atoms): from 16 s (16 k-points) to 33 s (90 k-points) on 4 vCPUs (AMD EPYC), summing to 71 s.", "r²SCAN relaxation (28 atoms, 24 k-points, 6 steps): 9 s on 16 vCPUs (AMD EPYC).", "r²SCAN single point with band energies (28 atoms, 24 k-points, bands at 58 k-points): 15 s on 16 vCPUs (AMD EPYC).", "r²SCAN single point with band energies (28 atoms, 24 k-points, bands at 5 k-points): 16 s on 4 vCPUs (AMD EPYC).", "r²SCAN+SOC single point with band energies, 3 runs (28 atoms, 16 k-points): from 26 s to 32 s (both of those: bands at 12 k-points) on 16 vCPUs (AMD EPYC), summing to 86 s.", "Together these used 36 vCPU-minutes."]}}